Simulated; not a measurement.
{"formula": "Ta2PdS6", "space_group": "C2/m", "property": "point defect", "of": {"defect": "Ta vacancy"}, "method": {"name": "HSE06 supercell at one k-point, with the atoms held where r²SCAN+rVV10 left them after a search in PBEsol, and corrected for its size", "program": "VASP 6.6.1, with our DFT code for the band gap and the permittivities, our DFT code for the step to the valence-band top, and pydefect 0.10.1 for the correction", "known_error": "This sort of defect wasn't checked systematically, but donors' levels deeper than 0.1 eV were 0.3 eV from measured ones on average, and anion vacancies' 0.5 eV; those tests had no host whose gap r²SCAN closes. Any check of this hybrid's levels against measurement, here or in the notes, used r²SCAN's step from the supercell's highest filled level to the valence-band top. None was repeated with the hybrid's own step, which is used here. That step is calculated in our DFT code, and is taken to be the same in VASP."}, "notes": ["Charges from +3 to −5 were calculated, in a supercell of 54 atoms whose images lie 9.8 Å apart. There, at one mean-value k-point, away from Γ, VASP relaxed 68 defect structures with PBEsol, and then, with r²SCAN+rVV10, the best at each charge that the defect held. A relaxation stops, often at its first step in the second functional, once it is predicted to gain under 4 meV more in the first or 8 meV in the second, and that gain is counted. One that runs out of steps may have up to 50 meV left. The size correction (after Kumagai and Oba) uses a static permittivity of 6 to 62 by axis, from our DFT code's perturbation theory with r²SCAN. That functional gives this crystal next to no gap, so the permittivity is a rough one, from a coarse k-mesh that avoids the points of high symmetry, and with the response to a field in HSE06.", "At a charge of −3 or above, the vacancy's holes can bond the anions around it in many ways. So further starting structures brought those anions together, or moved one towards the empty site. The most promising new structures, if any, were also relaxed in r²SCAN+rVV10, and count where it finds them clearly lower. A still lower one isn't ruled out.", "Only the nearest neighbours are listed, so longer bonds may be left out.", "The values leave out spin–orbit coupling."], "caution": "Some of these results are doubtful; see the notes after them.", "values": {"host_band_gap_eV": 0.3, "stable_charges": [1, -1], "further_charges_may_be_stable": true, "transition_levels": [{"charges": "+1/-1", "above_valence_band_eV": 0.15, "below_conduction_band_eV": 0.15}]}, "structure": {"cell": {"a": 11.893, "b": 3.278, "c": 9.992, "beta": 115.71}, "sites": [["Pd", "2a", 0, 0, 0], ["Ta", "4i", 0.3151, 0, 0.7059], ["S", "4i", 0.0128, 0, 0.241], ["S", "4i", 0.2172, 0, 0.1277], ["S", "4i", 0.3397, 0, 0.4592]], "relaxed_in": "r²SCAN+rVV10", "starting_structure": "a measured one from the Crystallography Open Database"}, "ground_state": {"method": "r²SCAN+rVV10", "program": "our DFT code", "energy_above_hull_meV_per_atom": 0, "magnetic_order": "none"}, "notes_on_the_results": {"notes": ["VASP then ran HSE06 on six of the defect's structures and on the perfect cell, with the atoms held. Those are the states that were stable in r²SCAN or might become so, and the hybrid hasn't tested any other charge. The valence-band top is the perfect cell's highest level, moved by HSE06's own step from its k-point to the true top, and the gap of 0.3 eV is HSE06's by our DFT code. The step from the perfect cell's highest filled level to the valence-band top is 0.70 eV, by two HSE06 runs in our DFT code on r²SCAN+rVV10's structures: the perfect supercell at its one k-point, and the crystal's own cell on a k-mesh. Having only one k-point shifts that level, usually downwards through the exact exchange, and counting the step from it cancels that error.", "A hybrid can put a charge's structures and spins in another order than r²SCAN+rVV10 does, and tends to favour bonds between anions. So any other one that r²SCAN+rVV10 had relaxed was to be repeated too, if by r²SCAN+rVV10's differences of energy it would come within 0.2 eV of being stable in HSE06, within 0.5 eV at a charge that HSE06 hadn't yet run, or within 0.8 eV where it has more such bonds than r²SCAN+rVV10's choice. That added two runs, at a charge of +1, but none of them changes the stable states.", "As the Fermi level rises through the gap, the defect's charge goes from +1 to −1. (+1/−1) lies 0.15 eV above the valence-band top and 0.15 eV below the conduction-band bottom. It takes more than one electron at once, but there the charge 0 lies 0.04 eV higher, so near that a negative U isn't shown.", "Counting from the valence-band top, the study from r²SCAN+rVV10's energies, in the same gap, has (+1/0) at 0.12 eV; (0/−1) at 0.15 eV.", "At a charge of −1, its 7 nearest S (at first 2.48 to 2.60 Å away) move by up to 0.5 Å outwards and 0.8 Å inwards, and 4 atoms have between them formed 2 S–S bonds of 2.04 to 2.09 Å. At a charge of +1, one S atom nearby moves 1.3 Å, and then has 1 S at 2.04 Å and 1 Ta at 2.34 Å, while 3 other S atoms move 0.6 to 0.9 Å, and 6 atoms have between them formed 3 S–S bonds of 2.04 to 2.18 Å.", "At a charge of +2, HSE06 leaves a force of 0.7 eV/Å, net of any in the perfect cell, on an atom of a localised state that misses being stable by 0.39 eV, so that state might gain up to some tenths of an eV by relaxing.", "The remaining notes are on the crystal's structure and ground state.", "The ground state's bands, in r²SCAN+rVV10, touch or overlap only slightly, and that functional can close a real gap."]}, "run_times": {"this_property": ["Our DFT code, r²SCAN single point (9 atoms, 54 k-points): 6 s on 4 vCPUs (AMD EPYC).", "Our DFT code, r²SCAN single point (9 atoms, 525 k-points): 9 s on 16 vCPUs (AMD EPYC).", "Our DFT code, r²SCAN single point with band energies, 3 runs (9 atoms, 288 k-points): from 7 s (bands at 63 k-points) to 29 s (bands at 1,215 k-points) on 16 vCPUs, summing to 50 s.", "Our DFT code, r²SCAN single point with band energies (9 atoms, 288 k-points, bands at 25 k-points): 15 s on 4 vCPUs (AMD EPYC).", "Our DFT code, HSE06 single point with band energies, 3 runs (9 atoms, 108 k-points): from 2.1 min (bands at 6 k-points) to 2.4 min (bands at 11 k-points) on 16 vCPUs (AMD EPYC), summing to 6.8 min.", "Our DFT code, HSE06 single point (9 atoms, 108 k-points): 93 s on 16 vCPUs (AMD EPYC).", "Our DFT code, r²SCAN single point with band energies (9 atoms, 108 k-points, bands at 4 k-points): 9 s on 4 vCPUs (AMD EPYC).", "Our DFT code, r²SCAN DFPT permittivity and Born charges with their ground state, stopped by an error (9 atoms, 54 k-points): 70 s on 16 vCPUs (AMD EPYC).", "Our DFT code, HSE06 DFPT permittivity and Born charges with their ground state (9 atoms, 54 k-points): 29 min on 16 vCPUs (AMD EPYC).", "Our DFT code, r²SCAN DFPT Γ-point phonons with their ground state (9 atoms, 54 k-points): 3.5 min on 16 vCPUs (AMD EPYC).", "pydefect, finite-size charge corrections, 99 runs: 2 to 5 s each on 4 vCPUs (AMD EPYC), summing to 4.8 min.", "Our DFT code, HSE06 single point of the perfect supercell for the step to the valence-band top (54 atoms, 1 k-point): 24 s on 16 vCPUs (Intel Xeon).", "Our DFT code, HSE06 single point with band edges for the step to the valence-band top (9 atoms, 120 k-points): 39 s on 16 vCPUs (Intel Xeon).", "Its runs, timed or not, include those on the perfect crystal, and the semilocal search for the defect's structures."]}}